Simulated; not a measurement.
{"formula": "CoTi4S8", "space_group": "C2/m", "property": "vacancy", "of": {"defect": "Ti vacancy", "site": ["Ti", "4h", 0, 0.258, 0.5], "ends_as": "Co on Ti's site, 4.5 Å from a vacancy of Co", "charge": 0}, "method": {"name": "r²SCAN supercell, relaxed in a fixed cell", "program": "dft", "known_error": "In 25 pure metals the vacancy's energy was 0.3 eV from the measured one on average and up to 1.1 eV off; no alloy or metallic compound was checked, and of magnetic compounds only two oxides, whose O vacancies were 0.3 and 0.9 eV too high."}, "notes": ["It is in a ferromagnetic supercell of 52 atoms that repeats every 10.7 Å.", "In the compound the chemical potential of Ti is at most its element's, and wherever it is lower, the vacancy costs less by as much.", "An element's sites are numbered in the order in which the structure lists them.", "The remaining notes are on the crystal's structure and ground state.", "Without a U, r²SCAN can turn an insulating sulfide or selenide with moments into a metal, as r²SCAN did GaV₄S₈ in our tests, though most such metals had no gap in HSE06 either.", "r²SCAN can give a metal moments that are too large, or that the real one lacks, and can choose the wrong order."], "caution": "The crystal's structure or ground state is in some doubt; see the notes after the results.", "structure": {"cell": {"a": 11.382, "b": 6.829, "c": 8.179, "beta": 133.77}, "sites": [["Co", "2a", 0, 0, 0], ["Ti", "4h", 0, 0.258, 0.5], ["Ti", "4i", 0.2565, 0, 0.005], ["S", "4i", 0.0359, 0, 0.3289], ["S", "4i", 0.4562, 0, 0.666], ["S", "8j", 0.2067, 0.2464, 0.1669]], "relaxed_in": "r²SCAN", "starting_structure": "a calculated one from the Materials Project"}, "values": {"formation_energy_with_its_atom_put_in_its_element_eV": 4.27, "the_same_with_no_atom_moved_eV": 6.04, "element_as": "ω-Ti (space group P6/mmm, lower in r²SCAN than its usual form)", "change_of_net_moment_muB": -0.9}, "ground_state": {"method": "r²SCAN", "program": "dft", "energy_above_hull_meV_per_atom": 0, "magnetic_order": "ferromagnetic", "kind_of_order_is_decided_in_this_method": false}, "notes_on_the_results": {"notes": ["Of the sites that DFT relaxed, the cheapest is Ti1.", "Relaxing moves the nearest atoms: 6 S by 0.02 to 0.23 Å inwards. One Co atom moves into the empty site and leaves its own, so the defect is an antisite, 4.5 Å from a vacancy of Co. The distances that shorten by 0.4 Å or more, to under 3.6 Å, are 1 Co–S from 6.73 to 2.29 Å, 1 Co–S from 4.18 to 2.31 Å, 1 Co–S from 5.39 to 2.35 Å, 1 Co–S from 4.72 to 2.35 Å, 1 Co–S from 5.78 to 2.36 Å, 1 Co–Ti from 6.51 to 3.14 Å and 4 more, which may include new bonds.", "A learned potential (PET-OMat) gave DFT its first guesses. It also pushed the atoms around this vacancy to look for other minima, and the lowest that it reached in that way led DFT to a higher form. The potential also relaxed nearby atoms of other elements into the empty site. Only its lowest result was a further starting structure for DFT, with one Co moved in from 4.5 Å away. That led to the lowest form. No run began with a new bond between the anions around the site that the Co left, which might lower the form with the moved Co. A form with the site still empty could persist behind a barrier, which wasn't calculated. Such a starting structure might lower another site too. Such a search can miss a still lower form. Also relaxed: Ti2, 0.89 eV higher (its largest move is Co's 0.22 Å); Ti1 from its first guess, 0.96 eV higher (its largest move is Ti's 0.13 Å); Ti1 from a pushed guess, 1.62 eV higher (its largest move is S's 0.72 Å and its shortest new contact is S–S at 2.09 Å). Part of that comparison is only on the relaxation's coarser k-points.", "The remaining notes are on the crystal's structure and ground state.", "The magnetic order is undecided, since the lowest states are too close to rank with confidence."]}, "run_times": {"this_property": ["The learned potential PET-OMat, relaxations of a supercell with a vacancy (51 atoms, 2 defect positions): 45 s on 16 vCPUs (AMD EPYC).", "r²SCAN relaxation in a fixed cell, 3 runs (51 atoms, 16 k-points, spin-polarised): from 54 s (6 steps) to 66 s (5 steps) on 16 vCPUs (AMD EPYC), summing to 3.0 min.", "r²SCAN single point, 4 runs (spin-polarised): from 34 s (51 atoms, 16 k-points) to 3.7 min (51 atoms, 180 k-points) on 16 vCPUs (AMD EPYC), summing to 6.4 min.", "r²SCAN single point (13 atoms, 4×4×4 k-mesh, spin-polarised): 17 s on 4 vCPUs (AMD EPYC).", "r²SCAN relaxation in a fixed cell, 2 runs (16 k-points, spin-polarised, 5 steps): 2.8 min (51 atoms) and 7.9 min (52 atoms) on 16 vCPUs (Intel Xeon).", "r²SCAN single point, 2 runs (51 atoms, 16 k-points, spin-polarised): 3.2 to 3.9 min each on 4 vCPUs (Intel Xeon).", "r²SCAN single point (51 atoms, 180 k-points, spin-polarised): 3.7 min on 32 vCPUs (Intel Xeon).", "Together these used 8.0 vCPU-hours.", "Its runs, timed or not, include those on the perfect crystal, but not any shared ones behind its element's energy.", "Besides those, the learned potential PET-OMat, relaxations with an atom of another element moved into the empty site: 8 min on 16 vCPUs (AMD EPYC), for 64 vacancies at once."]}}